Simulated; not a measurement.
{"title": "Selective deposition: a molecule's loss from a full layer of hexyne [3-hexyne] on amorphous WO₃ with 4.1 OH per nm² (a model of tungsten's native oxide), by heat", "notation": "A star marks what is bound to the surface. Where an atom or a bond is called the face's, it may be the layer's.", "scope": "Only a few sorts of loss were searched, and “the by-product” is whatever leaves the layer. The molecule's going back as it came isn't among them. A step that takes a proton of the face's was tried only for a molecule with one nearby. No other isomer of what leaves was searched.", "series": [{"series": "Selective deposition: a molecule's loss from a layer of hexyne [3-hexyne] on each surface, by heat", "what_changes": "the surface"}, {"series": "Selective deposition: a molecule's loss from a layer of each inhibitor on amorphous WO₃ with 4.1 OH per nm² (a model of tungsten's native oxide), by heat", "what_changes": "the inhibitor"}], "method": {"slab": "The slab is a free film of fixed area, which a learned potential quenched from the melt, gave three split water molecules on top, and annealed. r²SCAN+rVV10 then relaxed it, and found no lower form in three anneals of 2 ps from 700 K. Its lower part is held, and its back is bare. It carries a layer of C₆H₁₁ from hexyne, held by C–O bonds, in place of some of the face's H (hexyne + H* → C₆H₁₁*), with 4 in the cell, or 2.7 per nm². Learned potentials proposed that packing, and it's full by our own criterion. For each sort of loss up to three molecules were tried, from the half that the potential finds better held (or the nearest pairs, for a disulfide), and the easiest is given. A weaker one may go sooner, and the last ones later. For this record DFT relaxed all but the 41 held atoms of the slab's 169 (W₂₄C₂₄H₄₆O₇₅), in a periodic cell of 13.00 by 13.00 Å at 120° (1.46 nm²) that is 32.5 Å high.", "dft": "Plane-wave PAW DFT in our DFT code, with a cutoff of 540 eV (around which the plane waves fade out), the Γ point alone, Gaussian smearing of 0.01 eV and a dipole correction. Each gas is one molecule in a box, at the same cutoff. Structures were converged on r²SCAN+rVV10's own forces, to 0.03 eV/Å unless a doubt says otherwise, by our optimiser, in which a learned potential only chooses the next point. Each energy is then a single point with a search for lower electronic states, magnetic ones included. The values in HSE06-D3(BJ), optB88-vdW and rev-vdW-DF2 are such single points on r²SCAN+rVV10's structures, and not those methods' own minima or saddles. VASP 6.6.1 repeated r²SCAN+rVV10's single points, with its own PAW datasets and a cutoff of 600 eV. ωB97M-V was run only where r²SCAN+rVV10 gives the slab a gap of over 1.2 eV in all the states concerned.", "search_for_reactions": "The sorts of reaction were chosen by rule, from the molecule's groups and the face's sites. Each was searched with the potential PET-MAD (PET-MAD-S 1.6, learned from r²SCAN without spin), with D3(BJ) added, from many conformers at a few sites of each kind, by climbing from half-made bonds and by driving them. DFT followed the likeliest paths of the likeliest sorts, going by their tops and by how firmly their products are held. A product is its own path's, and a lower one may lie at another site. A saddle has a negative curvature in DFT, and was followed down on both sides. No barrier was searched for between the layer and a path's own start. A lower path, or another reaction altogether, may exist.", "warnings": "The optimiser's points go through the program's interface for dynamics, which can warn of a trajectory's energy whenever the search jumps to an unrelated structure. A real change of electronic state at a given structure shows against its single point, and is then listed as a doubt.", "states": "All of these are r²SCAN+rVV10's, unless a key names another method. An atom's number is its place in the cell, and a bonded neighbour is any atom within about 1.3 times the sum of the covalent radii, which at a saddle can be a mere contact. Energies count from the surface before the step, with any arriving gas far away. An imaginary wavenumber is from DFT's curvature along a direction that the optimiser's model gave, so its size is a lower limit. A slab's gap and edges are those of the whole thin slab at its k-points, surface states and underside included, so they aren't the material's own. Where a molecule has no bound empty level, its LUMO is a state of its box. The dipole is the whole cell's, and is positive where its positive end is on top. Lists of vibrations hold the other atoms still, and so can give a smaller imaginary one. Positions are those of the molecule and the atoms that hold it, with the vacuum along +z."}, "known_errors": ["This method's transition states missed our check against measurements: r²SCAN+rVV10 put 18 of 19, mostly of small molecules on silicon and metals, lower against the gas than experiments do, and was off by 0.38 eV on average (76% of their mean size, or 3.7 decades in a rate at 250 °C), and rev-vdW-DF2 by 0.30 eV (59%). A second check judged r²SCAN+rVV10's mean errors by pass marks that we fixed beforehand. Its measurements are mostly of small molecules, and its desorptions mostly of weakly bound ones, near 200 K. The 55 free-energy barriers to desorption from metals were 22% off, mostly too high, which passes, but is no better than guessing one value for all (rev-vdW-DF2 was 30% off, mostly too low, and misses). Without Au and Ag r²SCAN+rVV10's error is 32%, which would miss. The 31 on bare oxides and graphite were 18% off, which passes (rev-vdW-DF2 was 29% off, and misses). The 20 prefactors of desorption were 1.5 decades off, mostly too high, which only just passes, but is no better than guessing one value for all. The 16 free-energy barriers to a first reaction on metals were 26% off, mostly too low, which misses (rev-vdW-DF2 was 26% off, mostly too low, and misses). The 14 free-energy barriers to a layer's decomposition on metals were 51% off, mostly too high, which misses, and is no better than guessing one value for all (rev-vdW-DF2 was 50% off, and misses). The worst was four times too high, in a perfect layer that left its fragments no free site, and 3 more layers gave no value. The 10 chances that a precursor reacts at a collision were 4.2 decades off, too high in 8, which misses, and is no better than guessing one value for all (rev-vdW-DF2 was 4.0 decades off, too high in 8, and misses). About half of those references are our estimates from the dose that saturates a face, whereas the calculation is for its best site. The 12 chances that H₂ or CH₄ reacts at a collision with a metal were 1.6 decades off, too high in 12, which passes (rev-vdW-DF2 was 1.0 decades off, too high in 10, and passes). The 43 full layers' densities were 27% off, which misses. On metals the outcome was right for 42 of 43 molecules that react on heating, and 18 of 27 that leave whole, which misses. Another 5 of its slowest cases hadn't ended. No rate was checked for a precursor of Mo, Ru or Hf, on a native oxide, or for any precursor on a layer.", "Outside the rates, energies are electronic ones, extrapolated to no smearing, with no zero-point, thermal or entropy terms and no spin–orbit coupling. They hold for this slab and coverage, and the slab's size wasn't varied for this case.", "The layer is one small, perfect patch, and its neighbours' rearranging adds noise to every energy. A molecule beside a gap, a step or an earlier loss may go much sooner. One that has made further bonds to the face or to its neighbours, which this layer leaves out, may go much later.", "These are calculated steps on ideal slabs, and no forecast of whether or where a film grows, even where the methods agree. A rule that we built on such steps called 22 of 50 published cases of selective deposition rightly (44%), where always saying “no selectivity” gets 25."], "doubts": ["This is one patch of 1.5 nm² of one glass, whose sites differ from each other and from other patches'. All of its W is W(VI), where a real native oxide has lower oxides and the metal beneath it, which can take or give electrons.", "The C₆H₁₂O that leaves is the enol. The ketone wasn't searched, and may leave sooner.", "Some of these results are doubtful; see the notes after them."], "reactions": [{"sort": "leaving with a proton of the face's", "equation": "C₆H₁₁O* + H* → C₆H₁₂O", "reacting_bonds": {"where_the_path's_search_began": "with the proton of an OH bonded to one W, for the first molecule that was tried", "bonds_to_form": ["H98–O56"], "bonds_to_break": ["O4–H98"], "bonds_free_to_break_or_stay": ["O56–W73"]}, "outcome": "One saddle was found on the path.", "values": [{"quantity": "energy of the highest saddle, from the surface before it", "eV": {"r²SCAN+rVV10": 1.87, "HSE06-D3(BJ)": 1.94, "optB88-vdW": 1.76, "rev-vdW-DF2": 1.74, "r²SCAN+rVV10 in VASP": 1.88}, "agreement": "The slab's 4 methods with dispersion agree on the sign, and span 0.20 eV, or 11% of r²SCAN+rVV10's value."}, {"quantity": "reaction energy with all the products on the surface, from the surface before it", "eV": {"r²SCAN+rVV10": 0.57, "HSE06-D3(BJ)": 0.5, "optB88-vdW": 0.49, "rev-vdW-DF2": 0.49, "r²SCAN+rVV10 in VASP": 0.57}, "agreement": "The slab's 4 methods with dispersion agree on the sign, and span 0.08 eV, or 14% of r²SCAN+rVV10's value."}, {"quantity": "reaction energy with the by-product in the gas, from the surface before it", "eV": {"r²SCAN+rVV10": 2.13, "HSE06-D3(BJ)": 1.71, "optB88-vdW": 2.2, "rev-vdW-DF2": 1.84, "r²SCAN+rVV10 in VASP": 2.16}, "agreement": "The slab's 4 methods with dispersion agree on the sign, and span 0.49 eV, or 23% of r²SCAN+rVV10's value."}, {"quantity": "desorption energy of the by-product, which includes the surface's relaxation afterwards, with no barrier searched for", "eV": {"r²SCAN+rVV10": 1.55, "HSE06-D3(BJ)": 1.22, "optB88-vdW": 1.71, "rev-vdW-DF2": 1.36, "r²SCAN+rVV10 in VASP": 1.59}, "agreement": "The slab's 4 methods with dispersion agree on the sign, and span 0.49 eV, or 32% of r²SCAN+rVV10's value."}], "notes": ["Where two minima follow each other on the path, the saddle between them wasn't located. They can differ in conformation or in bonding.", "HSE06-D3(BJ)'s values are less sure, since the program warned of the surface before the step, the saddle, the path's end and the surface after the step (dispersion reference change)."], "states": [{"state": "the path's start", "is": "a minimum", "energy_eV": 0.09, "lengths_Å": {"H98–O56": 3.66, "O4–H98": 0.98, "O56–W73": 1.87}}, {"state": "intermediate 1", "is": "a minimum", "energy_eV": 0.1, "lengths_Å": {"H98–O56": 3.6, "O4–H98": 0.98, "O56–W73": 1.87}}, {"state": "the saddle", "is": "a saddle", "energy_eV": 1.87, "lengths_Å": {"H98–O56": 1.28, "O4–H98": 1.23, "O56–W73": 2.26}, "angles_deg": {"O4–H98–O56": 174, "W73–O56–H98": 105}, "imaginary_wavenumber_per_cm": 1184, "bonded_neighbours_Å": {"O4": "H98 1.23, W5 1.81", "O56": "C122 1.38, W73 2.26", "W73": "O38 1.77, O90 1.82, O8 1.83, O79 1.98, O7 2.06, O56 2.26", "H98": "O4 1.23"}, "bader_charges_e": {"O4": -1.05, "O56": -1.2, "W73": 3.1, "H98": 0.65}, "gap_eV": {"r²SCAN+rVV10": 1.04, "HSE06-D3(BJ)": 1.75}, "dipole_e_Å": 1.27}, {"state": "the path's end", "is": "a minimum", "energy_eV": 0.57, "lengths_Å": {"H98–O56": 1.02, "O4–H98": 5.31, "O56–W73": 2.16}, "bonded_neighbours_Å": {"O4": "W5 1.74", "O56": "H98 1.02, C122 1.43, W73 2.16", "W73": "O38 1.78, O8 1.82, O90 1.83, O7 1.93, O79 1.99, O56 2.16", "H98": "O56 1.02"}, "bader_charges_e": {"O4": -0.94, "O56": -1.22, "W73": 3.16, "H98": 0.66}, "gap_eV": {"r²SCAN+rVV10": 1.22, "HSE06-D3(BJ)": 1.87}, "dipole_e_Å": 1.39}, {"state": "the surface after the step", "is": "a minimum", "bonded_neighbours_Å": {"O4": "W5 1.73", "W73": "O8 1.78, O38 1.78, O90 1.79, O79 1.95, O7 1.95"}, "bader_charges_e": {"O4": -0.93, "W73": 3.08}, "gap_eV": {"r²SCAN+rVV10": 1.01, "HSE06-D3(BJ)": 1.64}, "band_edges_from_the_vacuum_eV": {"r²SCAN+rVV10": {"highest_filled": -5.55, "lowest_empty": -4.54}, "HSE06-D3(BJ)": {"highest_filled": -6.03, "lowest_empty": -4.39}}, "dipole_e_Å": 1.11}, {"state": "the leaving gas", "is": "a molecule of C₆H₁₂O", "lengths_Å": {"H98–O56": 0.96}, "bonded_neighbours_Å": {"O56": "H98 0.96, C122 1.37", "H98": "O56 0.96"}, "bader_charges_e": {"O56": -1.15, "H98": 0.57}, "homo_lumo_gap_eV": {"r²SCAN+rVV10": 5.07, "HSE06-D3(BJ)": 5.35}}], "vibrations_at_its_top": {"method": "r²SCAN+rVV10, harmonic, with imaginary wavenumbers written as negative", "moving_atoms": "C6H12O2", "zero_point_energy_less_the_reactants_eV": -0.13, "wavenumbers_per_cm": [3136, 3133, 3115, 3112, 3096, 3069, 3049, 3036, 3023, 2999, 2979, 1677, 1507, 1495, 1488, 1482, 1479, 1468, 1440, 1403, 1394, 1357, 1335, 1297, 1289, 1275, 1261, 1193, 1123, 1091, 1084, 1070, 1059, 989, 938, 847, 838, 816, 784, 760, 636, 574, 551, 383, 369, 359, 307, 284, 275, 246, 231, 200, 172, 162, 143, 134, 106, 83, 53, -1177]}, "positions_Å": {"the saddle": "O4 -0.84 7.11 14.83; W5 -0.78 8.10 13.31; O7 -0.62 4.01 14.26; O8 -3.38 5.48 14.45; O38 -4.17 2.92 14.64; O56 -1.65 5.11 16.11; W73 -2.64 3.80 14.55; O79 -1.94 2.11 15.30; O90 -2.51 3.67 12.74; H98 -1.29 6.16 15.46; H119 -2.19 7.37 17.39; C120 -1.04 3.49 18.70; C121 -2.36 3.96 18.08; C122 -2.18 5.27 17.37; C123 -2.37 6.46 17.95; C124 -2.80 6.58 19.39; C125 -2.98 8.01 19.89; H126 -0.66 4.23 19.40; H127 -0.28 3.34 17.92; H128 -1.17 2.54 19.21; H129 -3.12 4.07 18.85; H130 -2.73 3.20 17.38; H131 -3.74 6.03 19.53; H132 -2.09 6.06 20.04; H133 -2.03 8.53 19.94; H134 -3.42 8.01 20.89; H135 -3.63 8.58 19.22", "the surface after the step": "O4 -0.42 7.23 14.76; W5 -0.71 8.14 13.32; O7 -0.91 4.03 14.73; O8 -3.30 5.29 14.70; O38 -4.36 2.77 14.36; W73 -2.79 3.61 14.42; O79 -2.21 2.07 15.47; O90 -2.40 3.53 12.67"}}], "rates": {"about": "Rates are by transition-state theory, from each named method's energies on r²SCAN+rVV10's structures, with a value for each temperature. The spread is the range of the methods' logarithms. rev-vdW-DF2 and optB88-vdW are close kin, so their agreement shows little. Gases are ideal, with their translation, rigid rotation, symmetry number and spin. Calculated vibrations are r²SCAN+rVV10's harmonic ones, of the whole molecule and of the surface's light atoms that it engages. A small imaginary one counts as real, and any under 50 cm⁻¹ is raised to that. Every site is taken to cover 0.2 nm², to match the calculated one, to ignore its neighbours and to trap each molecule that strikes it while it's empty. Desorption follows from that by detailed balance. “At once” marks a constant over kT/h, about 10¹³ s⁻¹, where this theory fails and no spread is given. A reaction's rate is how fast an unreacted site is converted for good, if that were its only reaction. A layer's group that leaves as a molecule counts as lost only once it's in the gas. Tunnelling, other conformers and a weakly bound molecule's free gliding are left out, so the spread isn't the whole error. These are single steps on an ideal face, and not rates of growth.", "celsius": [150, 250, 350, 450], "reactions": [{"equation": "C₆H₁₁O* + H* → C₆H₁₂O", "vibrations": "calculated", "over_its_transition_state": {"log10_prefactor_per_second_at_250_C": 12.6, "arrhenius_activation_energy_eV_at_250_C": {"r²SCAN+rVV10": 1.74, "rev-vdW-DF2": 1.62, "optB88-vdW": 1.64, "HSE06-D3(BJ)": 1.82}, "log10_rate_constant_per_second": {"r²SCAN+rVV10": [-8.2, -4.2, -1.5, 0.4], "rev-vdW-DF2": [-6.7, -3.0, -0.5, 1.3], "optB88-vdW": [-6.9, -3.2, -0.7, 1.2], "HSE06-D3(BJ)": [-9.1, -4.9, -2.1, -0.1], "spread": [2.4, 1.9, 1.6, 1.4]}}, "log10_reverse_rate_constant_per_second": {"r²SCAN+rVV10": [-1.5, 1.2, 3.1, 4.4], "rev-vdW-DF2": [-1.0, 1.6, 3.4, 4.7], "optB88-vdW": [-1.2, 1.5, 3.3, 4.6], "HSE06-D3(BJ)": [-3.3, -0.2, 1.8, 3.4], "spread": [2.3, 1.8, 1.6, 1.3]}, "desorption_of_its_by_product": {"log10_prefactor_per_second_at_250_C": 19.3, "arrhenius_activation_energy_eV_at_250_C": {"r²SCAN+rVV10": 1.47, "rev-vdW-DF2": 1.28, "optB88-vdW": 1.63, "HSE06-D3(BJ)": 1.14}, "log10_rate_constant_per_second": {"r²SCAN+rVV10": [1.7, 5.1, 7.3, 8.9], "rev-vdW-DF2": [4.0, 6.9, 8.9, 10.3], "optB88-vdW": [-0.2, 3.6, 6.1, 7.9], "HSE06-D3(BJ)": [5.7, 8.3, 10.0, 11.3], "spread": [5.9, 4.7, 3.9, 3.4]}}, "log10_rate_per_site_per_second": {"r²SCAN+rVV10": [-8.2, -4.2, -1.5, 0.4], "rev-vdW-DF2": [-6.7, -3.0, -0.5, 1.3], "optB88-vdW": [-7.0, -3.2, -0.7, 1.2], "HSE06-D3(BJ)": [-9.1, -4.9, -2.1, -0.1], "spread": [2.4, 1.9, 1.6, 1.4]}}]}, "notes_on_the_results": {"doubts": ["The step C₆H₁₁O* + H* → C₆H₁₂O uses up a cell's 2 remaining acidic H, so by itself it can take at most 2 of its 4 molecules, and only thins the layer.", "The layer is crowded, in that its weakest molecule gains 0.4 eV less than a lone one in r²SCAN+rVV10. Any one molecule's loss can relieve that, so a fast loss may only thin the layer.", "D3's coefficients for W switch near these structures, by a step of about 0.13 eV for each such atom, so HSE06-D3(BJ)'s values are less sure."]}, "run_times": ["r²SCAN+rVV10 relaxation in our DFT code, with the learned potential PET-MAD choosing the steps, 4 runs (150 to 169 atoms): 267 to 3,390 s each on 16 vCPUs (AMD EPYC, Intel Xeon).", "r²SCAN+rVV10 single point in our DFT code, with a search for lower electronic states, 9 runs (150 to 169 atoms): 227 to 731 s each on 16 vCPUs (AMD EPYC, Intel Xeon).", "search for the step's paths with the learned potential PET-MAD and D3(BJ) (169 atoms): 4,078 s on 32 vCPUs (Intel Xeon).", "r²SCAN+rVV10 search for saddles and their ends in our DFT code, with the learned potential PET-MAD choosing the steps (169 atoms): 8,294 s on 16 vCPUs (AMD EPYC).", "r²SCAN+rVV10 relaxation of a molecule in our DFT code, with the learned potential PET-MAD choosing the steps (19 atoms): 61 s on 8 vCPUs (Intel Xeon).", "r²SCAN+rVV10 single point of a molecule in our DFT code, with a search for lower electronic states (19 atoms): 109 s on 8 vCPUs (Intel Xeon).", "rev-vdW-DF2 single point of a molecule in our DFT code, with a search for lower electronic states (19 atoms): 66 s on 8 vCPUs (Intel Xeon).", "optB88-vdW single point of a molecule in our DFT code, with a search for lower electronic states (19 atoms): 65 s on 8 vCPUs (Intel Xeon).", "HSE06-D3(BJ) single point of a molecule in our DFT code, with a search for lower electronic states (19 atoms): 58 s on 16 vCPUs (Intel Xeon).", "rev-vdW-DF2 single point in our DFT code, with a search for lower electronic states (169 atoms): 166 s on 16 vCPUs (Intel Xeon).", "optB88-vdW single point in our DFT code, with a search for lower electronic states (169 atoms): 64 s on 16 vCPUs (AMD EPYC).", "HSE06-D3(BJ) single point in our DFT code, with a search for lower electronic states (169 atoms): 642 s on 16 vCPUs (AMD EPYC).", "rev-vdW-DF2 single points on 3 structures in our DFT code, with a search for lower electronic states (169 atoms): 328 s on 16 vCPUs (Intel Xeon).", "optB88-vdW single points on 3 structures in our DFT code, with a search for lower electronic states (169 atoms): 677 s on 16 vCPUs (Intel Xeon).", "HSE06-D3(BJ) single points on 3 structures in our DFT code, with a search for lower electronic states (169 atoms): 2,901 s on 16 vCPUs (Intel Xeon).", "r²SCAN+rVV10 force constants by finite differences in our DFT code, 9 runs (150 to 169 atoms): 137 to 3,981 s each on 16 vCPUs (AMD EPYC, Intel Xeon).", "r²SCAN+rVV10 force constants by finite differences in our DFT code (19 atoms): 1,355 s on 8 vCPUs (Intel Xeon)."]}